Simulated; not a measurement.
{"formula": "K3BiO3", "space_group": "I-43m", "property": "effective masses", "method": {"name": "r²SCAN without spin–orbit coupling or phonons, as the bare bands' conductivity masses, averaged over each edge's carriers at 300 K", "program": "The DFT code and BoltzTraP2 26.3.1", "known_error": "We have no test on bands as narrow as its holes', whose masses depend strongly on the functional, and whose real carriers often hop as small polarons, while in our tests the electrons' masses of 12 semiconductors were 8% off HSE06's."}, "notes": ["The distance to the next band is the least at one k-point, among the states within 0.1 eV of the edge.", "Spin–orbit coupling on its heavy atoms can change the masses markedly.", "The remaining notes are on the crystal's structure and ground state.", "With spin–orbit coupling a gap in r²SCAN is usually too narrow, so it needn't be nearer the real one than the gap without."], "caution": "Some of these results are doubtful; see the notes after them.", "values": {"electron_mass_mₑ": 2.4, "electron_density_of_states_mass_mₑ": 6.8, "effective_density_of_conduction_states_at_300_K_per_cm3": 4.4e+20, "conduction_bottom_at": "P", "distance_to_the_next_conduction_band_eV": 0.0, "hole_mass_mₑ": 31, "hole_density_of_states_mass_mₑ": 30, "effective_density_of_valence_states_at_300_K_per_cm3": 4.2e+21, "valence_top_at": "N", "distance_to_the_next_valence_band_eV": 0.0}, "structure": {"cell": {"a": 10.69}, "sites": [["K", "24g", 0.1217, 0.1217, 0.3944], ["Bi", "8c", 0.3522, 0.3522, 0.3522], ["O", "24g", 0.1321, 0.1321, 0.6592]], "relaxed_in": "r²SCAN", "starting_structure": "a calculated one from the Materials Project"}, "ground_state": {"method": "r²SCAN", "program": "dft", "energy_above_hull_meV_per_atom": 0, "magnetic_order": "none"}, "notes_on_the_results": {"notes": ["Three bands meet at the conduction bottom.", "HSE06 puts the valence top at Γ, so the holes' masses may differ from these.", "With spin–orbit coupling the valence top is at Γ, so the holes' masses may differ from these.", "The remaining notes are on the crystal's structure and ground state.", "Learned potentials relaxed some other structures of this formula and put them higher, and DFT didn't calculate them, so one may still be lower.", "Without spin–orbit coupling, a wide gap in r²SCAN of an oxide of Bi is typically within about 10% of the measured edge of absorption."]}, "run_times": {"this_property": ["r²SCAN single point with band energies, 2 runs (28 atoms, 3×3×3 k-mesh): 19 s (bands at 2 k-points) and 28 s (bands at 10 k-points) on 4 vCPUs (AMD EPYC).", "r²SCAN single point with band energies, 4 runs (28 atoms, 3×3×3 k-mesh): from 19 s (bands at 27 k-points) to 2.2 min (bands at 320 k-points) on 16 vCPUs (AMD EPYC), summing to 5.2 min.", "BoltzTraP2, band interpolation and Boltzmann transport (28 atoms, 11 bands, 74 irreducible k-points): 4 s on 4 vCPUs (Intel Xeon).", "Together these used 86 vCPU-minutes."]}}